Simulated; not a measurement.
{"formula": "ZrNiAs", "space_group": "P6_3/mmc", "property": "relaxed structure and formation energy", "method": {"name": "r²SCAN", "program": "dft", "known_error": "On compounds other than oxides and halides in our tests, it missed measured formation enthalpies by 0.06 eV per atom and volumes by 1.6% on average. Its competing phases and elements may have used any of our builds. Put on one zero, their energies agreed within 0.13 meV per atom in nine of ten, but about one magnetic run in fifty ended in another state."}, "notes": ["A learned potential took the relaxation's first steps, and DFT finished it. No distortion of lower symmetry was looked for, except any that an order of spins or orbitals brings, so the crystal may be unstable against one.", "The hull is built from a list of measured and predicted phases of these elements, in the same method. Most of those were relaxed by a learned potential and then loosely by DFT, which in a few left the potential's cell as it was.", "In our tests the cohesive energies of 22 transition metals missed by 0.4 eV per atom on average, and a compound carries its elements' errors in proportion.", "The states at the Fermi level are averaged over about 0.1 eV.", "The formation energy is relative to ω-Zr (lower in r²SCAN than its usual form), ferromagnetic fcc Ni and black As (not its usual form)."], "structure": {"cell": {"a": 3.876, "c": 7.37}, "sites": [["Zr", "2a", 0, 0, 0], ["Ni", "2c", "1/3", "2/3", 0.25], ["As", "2d", "1/3", "2/3", 0.75]], "relaxed_in": "r²SCAN", "before_relaxation": {"source": "a calculated one from the Alexandria database", "space_group": "P6_3/mmc", "cell": {"a": 3.925, "c": 7.322}, "sites": [["Zr", "2a", 0, 0, 0], ["Ni", "2c", "1/3", "2/3", 0.25], ["As", "2d", "1/3", "2/3", 0.75]]}}, "values": {"formation_energy_eV_per_atom": -0.961, "energy_above_hull_meV_per_atom": 1, "cohesive_energy_eV_per_atom": 5.37, "band_gap_eV": 0.0, "states_at_fermi_level_per_eV_per_atom": 0.68, "unenhanced_sommerfeld_coefficient_mJ_per_K2_per_mol_of_atoms": 1.6, "density_g_per_cm3": 7.79, "volume_Å3_per_atom": 15.98, "magnetic_order": "none", "dimensions_of_bonding": 3, "is_polar": false, "nearest_neighbours_Å": {"Ni–As": 2.24, "Zr–Ni": 2.9}, "neighbours": {"Zr": "6 Ni at 2.90 Å, 6 As at 2.90 Å and 2 Zr at 3.69 Å [ZrAs₆ octahedron, angles 84 to 96°]", "Ni": "3 As at 2.24 Å and 6 Zr at 2.90 Å [NiAs₃ trigonal plane]", "As": "3 Ni at 2.24 Å and 6 Zr at 2.90 Å"}, "shortest_distances_of_other_pairs_Å": {"Ni–Ni": 3.88}, "lowest_mixture_of_other_formulas": [{"formula": "Zr2NiAs2", "space_group": "P6_3/mmc", "share_of_atoms": 0.637, "formation_energy_eV_per_atom": -1.142, "structure_is_from": "the Materials Project"}, {"formula": "Zr3Ni7As4", "space_group": "C2/m", "share_of_atoms": 0.275, "formation_energy_eV_per_atom": -0.725, "structure_is_by_analogy": true}, {"formula": "Zr2Ni7", "space_group": "C2/m", "share_of_atoms": 0.088, "formation_energy_eV_per_atom": -0.402, "structure_is_from": "the Materials Project"}], "energy_above_that_mixture_meV_per_atom": 1}, "notes_on_the_results": {"notes": ["Through its 6 As, Zr shares faces with 2 Zr, edges with 6 Zr and 6 Ni, and corners with 12 Zr (Zr–As–Zr 135°) and 6 Ni. Through its 3 As, Ni shares edges with 6 Zr, and corners with 6 Zr and 6 Ni (Ni–As–Ni 120°).", "Another structure of this formula, one from Alexandria in space group Imm2, lies 1 meV per atom below the crystal, which counts as a tie, and has nearly the same volume.", "No lower state came from starting with parallel or opposed spins. The first, coarse run had moments, which died in the relaxation."]}, "run_times": {"relaxation_and_ground_state": ["The learned potential PET-OMat, first guess at the structure, which DFT may not use (6 atoms): 9 s on 4 vCPUs (Intel Xeon).", "r²SCAN single point, 10 runs: from 6 s (6 atoms, 405 k-points, light settings) to 33 s (12 atoms, 243 k-points, spin-polarised, light settings) on 4 vCPUs (Intel Xeon), summing to 2.7 min.", "r²SCAN single point, 2 runs (12 atoms, 250 k-points, spin-polarised, light settings): 14 to 19 s each on 16 vCPUs (Intel Xeon).", "r²SCAN relaxation, 2 runs (6 atoms, 500 k-points, spin-polarised, 5 steps): 13 to 14 s each on 16 vCPUs (Intel Xeon).", "r²SCAN single point with band energies (6 atoms, 600 k-points, bands at 189 k-points): 21 s on 4 vCPUs (Intel Xeon).", "Together these used 29 vCPU-minutes."]}}